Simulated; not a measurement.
{"formula": "VPd2Pt3", "space_group": "P2_1/m", "property": "plasma frequency and Fermi velocity", "method": {"name": "r²SCAN", "program": "The DFT code and BoltzTraP2 26.3.1", "known_error": "In our tests on 28 metals, its plasma frequencies missed the measured ones by 13% in the median and were mostly too high, most of all in the magnets Fe and FeSn, at 1.7 and 2.6 times the measured."}, "notes": ["The sums over the Fermi surface are at 300 K, without spin–orbit coupling. The plasma frequency is Drude's, unscreened. All electrons are taken to have one mean free path λ, which isn't calculated. Correlations that make electrons heavier are left out.", "These are the figures of the magnetic order that is given, and can change much with that order.", "The remaining notes are on the crystal's structure and ground state.", "r²SCAN can give a metal moments that are too large, or that the real one lacks, and can choose the wrong order."], "caution": "Some of these results are doubtful; see the notes after them.", "values": {"plasma_frequency_eV": 3.09, "rms_fermi_velocity_1e5_m_per_s": 2.49, "resistivity_times_mean_free_path_1e-16_ohm_m2": 14.0, "lowest_plasma_frequency_eV": 2.48, "highest_plasma_frequency_eV": 3.44, "resistivity_times_mean_free_path_along_best_axis_1e-16_ohm_m2": 11.6, "resistivity_times_mean_free_path_along_worst_axis_1e-16_ohm_m2": 19.7}, "structure": {"cell": {"a": 5.533, "b": 3.877, "c": 8.257, "beta": 90.35}, "sites": [["V", "2e", 0.1267, 0.25, 0.2545], ["Pd", "2e", 0.1217, 0.25, 0.9191], ["Pd", "2e", 0.6282, 0.25, 0.587], ["Pt", "2e", 0.119, 0.25, 0.5852], ["Pt", "2e", 0.6327, 0.25, 0.2482], ["Pt", "2e", 0.6322, 0.25, 0.9089]], "relaxed_in": "r²SCAN", "starting_structure": "a calculated one from the Alexandria database"}, "ground_state": {"method": "r²SCAN", "program": "dft", "energy_above_hull_meV_per_atom": 14, "magnetic_order": "antiferromagnetic"}, "notes_on_the_results": {"notes": ["The plasma frequency is 3.44 eV at 26° from [101], 3.27 at 4° from [10−1] and 2.48 along b, with a root mean square of 3.09. On their own k-mesh, these sums have 0.87 states per eV and atom at the Fermi level.", "The resistivity times λ is 11.6 × 10⁻¹⁶ Ω m² at 13° from the normal to the bc plane, 12.9 at 13° from c and 19.7 along b, with a harmonic mean of 14.0.", "A check of the slopes at some points suggests that the interpolation makes the plasma frequency about 3% too low."]}, "run_times": {"this_property": ["r²SCAN single point with band energies, 54 runs (24 atoms, 240 k-points, spin-polarised): from 1.8 min (bands at 100 k-points) to 4.8 min (bands at 224 k-points) on 16 vCPUs, summing to 2.3 h.", "BoltzTraP2, band interpolation and Boltzmann transport, 4 runs (24 atoms, 38 bands): from 7 s (100 irreducible k-points) to 40 s (2,245 irreducible k-points) on 4 vCPUs (AMD EPYC), summing to 66 s.", "BoltzTraP2, band interpolation and Boltzmann transport (24 atoms, 38 bands, 6,530 irreducible k-points): 2.3 min on 32 vCPUs (AMD EPYC).", "Together these used 37 vCPU-hours."]}}